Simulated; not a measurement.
{"formula": "Bi3AuS5", "space_group": "C2/m", "property": "Mössbauer parameters", "of": {"nucleus": "197Au"}, "method": {"name": "r²SCAN+rVV10", "program": "dft", "known_error": "Those of linear gold(I) were 11 to 38% too small, and those of square-planar gold(III) up to 1.9 mm/s off, most of all where the measured one is near zero."}, "notes": ["Spin–orbit coupling is left out, which can move the gradients at and beside Bi and Au. In our tests it moved some heavy elements' by next to nothing, and Bi's in Bi₂Se₃ by over half.", "The remaining notes are on the crystal's structure and ground state.", "Without spin–orbit coupling, the gap in r²SCAN+rVV10 of a compound of Pb, Bi or Po can be far wider than the real one, as it is in PbTe and Bi₂Te₃.", "With spin–orbit coupling a gap in r²SCAN+rVV10 is usually too narrow, so it needn't be nearer the real one than the gap without."], "values": {"sites": {"Au1": {"isomer_shift_mm_per_s": null, "quadrupole_splitting_mm_per_s": -3.8, "Vzz_1e21_V_per_m2": -35.7, "asymmetry": 0.13, "Vzz_axis": "towards a neighbouring S"}, "Au2": {"isomer_shift_mm_per_s": null, "quadrupole_splitting_mm_per_s": -4.63, "Vzz_1e21_V_per_m2": -43.6, "asymmetry": 0.01, "Vzz_axis": "towards a neighbouring S"}}}, "structure": {"cell": {"a": 13.878, "b": 4.046, "c": 16.172, "beta": 96.01}, "sites": [["Bi", "4i", 0.0475, 0, 0.2768], ["Bi", "4i", 0.2153, 0, 0.609], ["Bi", "4i", 0.2861, 0, 0.1059], ["Au", "2a", 0, 0, 0], ["Au", "2d", 0, 0.5, 0.5], ["S", "4i", 0.0641, 0, 0.8713], ["S", "4i", 0.1694, 0, 0.4323], ["S", "4i", 0.3252, 0, 0.758], ["S", "4i", 0.3374, 0, 0.9569], ["S", "4i", 0.4373, 0, 0.3597]], "relaxed_in": "r²SCAN+rVV10", "starting_structure": "a guess, made by putting other elements into another crystal's structure, and relaxing or resizing it with learned potentials"}, "ground_state": {"method": "r²SCAN+rVV10", "program": "dft", "energy_above_hull_meV_per_atom": 45, "magnetic_order": "none"}, "notes_on_the_results": {"notes": ["The parameters are for atoms at rest. Velocities are for the γ ray of 77.3 keV. The splitting has the sign of eQVzz, for the ground level's tabulated quadrupole moment Q of +547 mb (Stone, IAEA, INDC(NDS)-0833, 2021). A site's number counts its element's sites in the structure's order.", "At Au1 the isomer shift comes out as −0.28 mm/s.", "At Au2 the isomer shift comes out as +1.49 mm/s.", "By Löwdin's projections in the DFT code, Au1's d orbitals hold 9.70 electrons, and dxy + dx²−y² − (dxz + dyz)/2 − dz² is +0.19, with z along the axis of Vzz; Au2's d orbitals hold 9.69 electrons, and dxy + dx²−y² − (dxz + dyz)/2 − dz² is +0.23, with z along the axis of Vzz. These counts move charge from anions to cations, so they compare only between sites with like neighbours, and to about 0.03 electron. A positive imbalance makes Vzz more positive, but uneven p orbitals, which aren't counted, often outweigh it.", "The isomer shift is against a source in Pt, from the density at the nucleus by a straight line that is fitted to the measured shifts of 12 sites. It misses those by nearly a fifth of their range, so the shift isn't given as a value."]}, "run_times": {"this_property": ["r²SCAN+rVV10 single point with electric field gradients (18 atoms, 90 k-points): 39 s on 4 vCPUs (Intel Xeon).", "r²SCAN+rVV10 single point (18 atoms, 90 k-points): 23 s on 16 vCPUs (AMD EPYC).", "Together these used 8.7 vCPU-minutes."]}}